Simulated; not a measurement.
{"formula": "Cs3Ca2NpSe6", "space_group": "C2/m", "property": "effective masses", "method": {"name": "r²SCAN+rVV10 without spin–orbit coupling or phonons, as the bare bands' conductivity masses, averaged over each edge's carriers at 300 K", "program": "The DFT code and BoltzTraP2 26.3.1"}, "notes": ["A carrier's mass is the harmonic mean over directions.", "The distance to the next band is the least at one k-point, among the states within 0.1 eV of the edge.", "The moments are held in their order, which a real crystal may have lost at 300 K. Another order, even of nearly the same energy, can halve or double a heavy mass.", "Values are capped at 50 mₑ. A heavier mass is only rough, and the interpolation's noise can make it far too light.", "In reality an actinide's 5f bands are much changed by spin–orbit coupling and by correlation, which are left out, so the figures for any edge that is made of them are only a rough guide.", "The remaining notes are on the crystal's structure and ground state.", "A partly filled 5f shell has several states in r²SCAN, and a calculation can end in one that is up to 0.1 eV per atom above the lowest, with another gap and another ranking of the magnetic orders.", "The ground state's moments on neptunium are the spins alone, without the orbital moments that spin–orbit coupling brings. The real moments on neptunium, and their order, may be quite different, or they may vanish.", "r²SCAN puts the filled 5f levels of neptunium too high and the empty ones too low, so the real gap may be much wider than r²SCAN's.", "r²SCAN+rVV10 can choose the wrong magnetic order, or give one to a crystal that really has none."], "caution": "Some of these results are doubtful; see the notes after them.", "structure": {"cell": {"a": 7.378, "b": 12.761, "c": 8.66, "beta": 106.39}, "sites": [["Cs", "2a", 0, 0, 0], ["Cs", "4g", 0, 0.3255, 0], ["Ca", "4h", 0, 0.1658, 0.5], ["Np", "2d", 0, 0.5, 0.5], ["Se", "4i", 0.2523, 0, 0.6908], ["Se", "8j", 0.2182, 0.3439, 0.6864]], "relaxed_in": "r²SCAN+rVV10", "starting_structure": "a calculated one from the Alexandria database"}, "values": {"electron_mass_mₑ": 3.9, "electron_masses_by_direction_mₑ": {"along a": 1.4, "along b": 15, "normal to the ab plane": "over 50"}, "electron_density_of_states_mass_mₑ": 5.6, "effective_density_of_conduction_states_at_300_K_per_cm3": 3.3e+20, "distance_to_the_next_conduction_band_of_its_spin_eV": 0.0, "hole_mass_mₑ": 5.9, "hole_masses_by_direction_mₑ": {"along a": 2.1, "along b": 40, "normal to the ab plane": "over 50"}, "hole_density_of_states_mass_mₑ": 7.7, "effective_density_of_valence_states_at_300_K_per_cm3": 5.3e+20, "distance_to_the_next_valence_band_of_its_spin_eV": 0.06}, "ground_state": {"method": "r²SCAN+rVV10", "program": "dft", "energy_above_hull_meV_per_atom": 37, "magnetic_order": "antiferromagnetic"}, "notes_on_the_results": {"notes": ["Electrons: 1.43 mₑ along a, 14.9 along b and 170 normal to the ab plane, with a harmonic mean of 3.89. Their density-of-states mass, with all bands and valleys, is 5.60 mₑ. At the edge's own wavevector, the next band of its spin lies 0.18 eV higher. Among the states within 0.1 eV of the edge, that vertical distance falls to zero.", "Holes: 2.08 mₑ along a, 39.6 along b and 420 normal to the ab plane, with a harmonic mean of 5.91. Their density-of-states mass, with all bands and valleys, is 7.68 mₑ. At the edge's own wavevector, the next band of its spin lies 0.25 eV lower. Among the states within 0.1 eV of the edge, that vertical distance falls to about 0.06 eV.", "HSE06 puts a band edge in another valley, so the masses may differ from these.", "The gap of these bands, 0.73 eV, is well under HSE06's, 1.49, so their edges may be other states than the real ones, or have other shapes.", "The magnetic cell is twice as large as the crystal's primitive cell. That folds the bands, so the next band can be the same one, brought from another wavevector."], "on_the_method": {"known_error": "We have no test on magnets or on bands as narrow as its electrons' and holes', whose masses depend strongly on the functional, and whose real carriers often hop as small polarons."}}, "run_times": {"this_property": ["r²SCAN+rVV10 single point with band energies, 6 runs (24 atoms, 60 k-points, spin-polarised): from 2.9 min (bands at 168 k-points) to 10 min (bands at 320 k-points) on 16 vCPUs, summing to 33 min.", "BoltzTraP2, band interpolation and Boltzmann transport (24 atoms, 20 bands, 436 irreducible k-points): 7 s on 4 vCPUs (AMD EPYC).", "Together these used 8.9 vCPU-hours."]}}